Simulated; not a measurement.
{"formula": "CsCuZrS3", "space_group": "Cmcm", "property": "elastic stiffness", "method": {"name": "r²SCAN, from the stresses under strains of about 1% with the atoms relaxed, at 0 K", "program": "dft", "known_error": "In our tests of r²SCAN on semiconductors and insulators without moments, the bulk modulus was typically 6% from the measured one (167 crystals), and the shear modulus 4%, mostly too high (57)."}, "notes": ["The constants are the independent ones, in Voigt's notation, with x along a and y in the plane of a and b.", "The first three moduli are a polycrystal's, as Hill's means of Reuss's and Voigt's bounds, and they give the sound speeds and the Debye temperature. The hydrostatic bulk modulus is a single crystal's, in the limit of zero pressure. The minimum conductivity is Cahill's estimate of what vibrations alone would carry in the same solid fully disordered, at high temperature, and isn't the crystal's.", "An elastically stable crystal can still have unstable vibrations.", "The remaining notes are on the crystal's structure and ground state.", "r²SCAN puts Cu's and Ag's filled d levels too high, so such a compound's gap is typically 0.6 to 1.1 eV too narrow, and can close."], "values": {"bulk_modulus_GPa": 43.6, "shear_modulus_GPa": 28.8, "young_modulus_GPa": 70.7, "poisson_ratio": 0.23, "elastically_stable": true, "elastic_constants_GPa": {"C11": 113, "C12": 18.4, "C13": 15.9, "C22": 57.7, "C23": 19.1, "C33": 138, "C44": 19.1, "C55": 32.7, "C66": 19.3}, "density_g_per_cm3": 4.4, "hydrostatic_bulk_modulus_GPa": 40.9, "bulk_modulus_bounds_GPa": [40.9, 46.2], "shear_modulus_bounds_GPa": [26.3, 31.3], "universal_anisotropy_index": 1.1, "bulk_over_shear_modulus": 1.51, "young_moduli_along_x_y_z_GPa": [107, 52.7, 131], "linear_compressibilities_along_x_y_z_per_TPa": [5.92, 13.9, 4.63], "longitudinal_sound_speed_km_per_s": 4.31, "transverse_sound_speed_km_per_s": 2.56, "mean_sound_speed_km_per_s": 2.83, "debye_temperature_K": 292, "minimum_lattice_thermal_conductivity_W_per_m_K": 0.63}, "structure": {"cell": {"a": 3.786, "b": 15.514, "c": 9.86}, "sites": [["Cs", "4c", 0, 0.258, 0.25], ["Cu", "4c", 0, 0.5338, 0.25], ["Zr", "4a", 0, 0, 0], ["S", "4c", 0, 0.9459, 0.25], ["S", "8f", 0, 0.3901, 0.5521]], "relaxed_in": "r²SCAN", "starting_structure": "a calculated one from the Alexandria database"}, "ground_state": {"method": "r²SCAN", "program": "dft", "energy_above_hull_meV_per_atom": 0, "magnetic_order": "none"}, "run_times": {"this_property": ["r²SCAN relaxation in a fixed cell for the elastic constants, 7 runs (12 atoms, 270 k-points): from 15 s (3 steps) to 39 s (5 steps) on 16 vCPUs, summing to 3.2 min."]}}